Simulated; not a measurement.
{"material": "amorphous Hf₅₇Al₄₃ oxynitride with 18% N", "family": "amorphous high-κ oxides", "design": {"base": "Hf", "second": "Al", "second_percent": 43, "third": null, "third_percent": 0, "fourth": null, "fourth_percent": 0, "nitrogen": 18}, "nominal_atomic_percent": {"Al": 16.3, "Hf": 21.61, "N": 11.18, "O": 50.91}, "method": "One cell of this glass, which learned potentials quenched from the melt and DFT then relaxed. One cell's values scatter about the glass's. Springs kept the hot anions from pairing. So fast a quench leaves more disorder than a real glass has, and the composition may really crystallise or unmix. VASP then calculated the cells in r²SCAN+rVV10 at one k-point, without spin. A cell counts as relaxed if no force is over 0.15 eV/Å. A learned potential proposes how the ions follow a strain or a field, and directions in which it slides are pinned. That can leave one cell's modulus a fifth too high. The moduli are Voigt's averages, an upper bound. Neighbours are counted within 1.32 times the cation's usual distance to its three nearest anions, and their means are over the cations. The mean bond length averages each kind of bond's median. The formation energy is from the elements' crystals and molecules, whose runs had their own cutoff and k-meshes, with no correction. The electrons' responses are plain r²SCAN's. The spectrum is of independent electrons on a finer mesh, with the empty bands raised by HSE06's shift. Tauc's line is fitted where α is 30,000 to 200,000 per cm, and no gap is given where it ends well below the cells' lowest transitions. The index is at 633 nm, from ε∞ in a finite field, with that spectrum's dispersion.", "check_against_measurements": {"summary": "Against measurements on dense films and bulk glasses of oxides and oxynitrides, this method's mean error, and its root-mean-square error in a change, were: density 1% low and 5% (45 cases); Young's modulus 18% low and 21% (29 cases); index 1% high and 3% (34 cases); dielectric constant κ 3% low and 37% (76 cases); Tauc gap 13% low and 23% (31 cases, and 1 with no value). Over amorphous materials of all sorts, they were 1% high and 2% for 50 bond lengths, and 1% high and 13% for 53 coordination numbers. No formation energy or thermal conductivity was compared.", "properties": {"density": {"bar": "met", "least_change_taken_as_resolved": "12%"}, "Young's modulus": {"bar": "missed, with an error in a change of 21% (23% among films), against a bar of 11% and 64% for predicting no change", "least_change_taken_as_resolved": "26%"}, "refractive index": {"bar": "missed, with an error in a change of 4.1% among films, against a bar of 3.5% and 19% for predicting no change", "least_change_taken_as_resolved": "7%"}, "dielectric constant κ": {"bar": "missed, with an error in a change of 37% (45% among films), against a bar of 15% and 90% for predicting no change", "least_change_taken_as_resolved": "57%"}, "Tauc gap": {"bar": "missed, with an error in a change of 23%, against a bar of 9% and 39% for predicting no change", "least_change_taken_as_resolved": "26%"}, "mean bond length": {"bar": "missed, with an error in a change of 2.7% among films, against a bar of 2% and 22% for predicting no change", "least_change_taken_as_resolved": "4%"}, "mean coordination number": {"bar": "missed, with an error in a change of 13% (15% among films), against a bar of 10% and 69% for predicting no change", "least_change_taken_as_resolved": "17%"}}}, "atoms_in_the_cell": {"Al": 15, "Hf": 22, "N": 11, "O": 50}, "density_g_per_cm3": 7.204, "youngs_modulus_gpa": 133.433, "mean_coordination": 5.324, "mean_bond_length_angstrom": 2.009, "formation_energy_ev_per_atom": -3.128, "static_dielectric_constant": 15.193, "refractive_index": 2.026, "tauc_gap_ev": 4.262, "bulk_modulus_gpa": 121.674, "shear_modulus_gpa": 50.649, "electronic_dielectric_constant": 3.968, "hse06_gap_between_levels_at_gamma_ev": 4.065, "failures": [], "structure_from_the_learned_potential": {"cubic_cell_side_angstrom": 10.691, "positions_angstrom": {"Al": [[5.655, 2.976, 1.685], [5.402, 8.377, 10.286], [7.475, 3.809, 8.224], [3.473, 6.934, 5.298], [9.941, 9.95, 1.706], [7.445, 0.638, 4.552], [2.391, 9.508, 10.009], [2.597, 4.174, 6.511], [7.318, 7.3, 8.255], [8.765, 7.241, 2.707], [5.095, 3.985, 9.383], [5.632, 5.012, 6.568], [1.257, 8.249, 7.27], [5.861, 6.699, 4.231], [7.875, 4.737, 0.526]], "Hf": [[8.474, 1.897, 1.826], [1.74, 0.564, 7.017], [4.783, 1.709, 7.212], [8.028, 4.182, 4.075], [1.936, 3.089, 9.307], [5.009, 0.742, 10.434], [0.481, 3.122, 4.331], [4.696, 9.859, 4.811], [10.648, 5.724, 8.179], [10.655, 4.424, 1.109], [7.492, 10.617, 7.584], [3.272, 7.777, 2.261], [10.351, 10.329, 4.635], [9.003, 7.765, 10.539], [10.562, 0.016, 9.582], [2.981, 4.619, 3.006], [2.024, 1.163, 1.761], [2.727, 6.247, 9.999], [0.31, 6.519, 4.442], [10.04, 2.738, 7.187], [6.612, 9.145, 2.054], [4.427, 8.702, 7.741]], "N": [[5.047, 7.969, 5.311], [1.066, 4.096, 7.511], [1.375, 9.707, 8.437], [6.459, 8.834, 7.703], [0.526, 1.618, 8.428], [8.513, 8.76, 1.639], [3.394, 4.542, 9.156], [4.148, 9.692, 9.544], [0.333, 1.473, 5.55], [9.134, 6.05, 0.998], [5.695, 3.511, 7.609]], "O": [[6.072, 0.719, 5.871], [4.505, 3.485, 2.832], [6.599, 1.495, 1.373], [6.831, 4.467, 9.822], [2.437, 8.152, 0.498], [7.098, 4.099, 2.019], [3.409, 1.652, 8.829], [6.265, 9.894, 0.252], [0.25, 6.873, 6.421], [1.365, 7.092, 8.743], [5.067, 7.94, 1.356], [9.619, 0.718, 0.692], [9.127, 5.87, 3.805], [0.939, 9.553, 5.945], [2.016, 2.657, 3.167], [3.535, 9.492, 3.277], [1.813, 4.628, 4.937], [3.086, 2.46, 6.336], [0.664, 10.548, 2.758], [6.309, 10.276, 3.656], [10.088, 8.197, 3.759], [7.468, 2.287, 3.955], [8.567, 10.526, 5.721], [4.263, 6.199, 3.598], [8.178, 2.131, 7.662], [6.032, 0.91, 8.636], [9.152, 4.36, 8.221], [3.932, 5.358, 6.184], [2.137, 7.238, 4.043], [9.045, 3.37, 0.406], [7.022, 7.346, 3.151], [8.87, 10.009, 8.835], [9.763, 3.195, 2.856], [1.391, 2.856, 0.624], [1.621, 0.21, 0.081], [3.721, 10.456, 6.576], [10.562, 9.016, 0.201], [6.87, 5.823, 7.47], [2.866, 7.762, 6.733], [2.973, 5.76, 1.338], [8.869, 0.303, 3.182], [4.975, 2.887, 0.052], [9.1, 7.12, 8.578], [4.42, 7.175, 9.233], [6.447, 5.153, 4.941], [0.789, 5.045, 10.067], [3.876, 0.824, 1.42], [9.521, 3.865, 5.425], [0.801, 5.138, 2.801], [7.004, 7.508, 10.044]]}}, "structure_relaxed_by_dft": {"cubic_cell_side_angstrom": 10.68, "positions_angstrom": {"Al": [[5.651, 2.966, 1.691], [5.388, 8.369, 10.27], [7.464, 3.827, 8.212], [3.458, 6.934, 5.275], [9.927, 9.942, 1.717], [7.445, 0.629, 4.55], [2.375, 9.489, 9.985], [2.596, 4.178, 6.534], [7.315, 7.294, 8.245], [8.748, 7.242, 2.69], [5.082, 3.986, 9.368], [5.621, 5.007, 6.56], [1.237, 8.232, 7.25], [5.859, 6.701, 4.237], [7.871, 4.741, 0.52]], "Hf": [[8.467, 1.904, 1.829], [1.729, 0.55, 6.99], [4.781, 1.69, 7.218], [8.018, 4.187, 4.056], [1.936, 3.066, 9.3], [4.986, 0.753, 10.418], [0.49, 3.119, 4.322], [4.697, 9.861, 4.81], [10.641, 5.715, 8.181], [10.645, 4.41, 1.111], [7.492, 10.602, 7.586], [3.261, 7.756, 2.245], [10.336, 10.306, 4.626], [9.001, 7.787, 10.518], [10.55, 0.039, 9.58], [2.988, 4.607, 3.018], [2.017, 1.153, 1.763], [2.715, 6.233, 9.992], [0.3, 6.499, 4.433], [10.023, 2.734, 7.169], [6.588, 9.139, 2.044], [4.418, 8.669, 7.723]], "N": [[5.044, 7.974, 5.319], [1.048, 4.084, 7.511], [1.35, 9.688, 8.42], [6.451, 8.827, 7.688], [0.546, 1.61, 8.399], [8.494, 8.767, 1.631], [3.376, 4.538, 9.108], [4.134, 9.677, 9.529], [0.339, 1.463, 5.537], [9.126, 6.058, 0.997], [5.686, 3.504, 7.599]], "O": [[6.07, 0.718, 5.868], [4.529, 3.484, 2.862], [6.594, 1.491, 1.365], [6.818, 4.465, 9.815], [2.425, 8.135, 0.486], [7.111, 4.082, 2.023], [3.443, 1.65, 8.866], [6.236, 9.887, 0.25], [0.244, 6.85, 6.413], [1.384, 7.082, 8.721], [5.053, 7.909, 1.343], [9.633, 0.733, 0.706], [9.107, 5.87, 3.78], [0.932, 9.534, 5.932], [2.028, 2.654, 3.154], [3.552, 9.473, 3.271], [1.821, 4.615, 4.94], [3.064, 2.447, 6.378], [0.669, 10.542, 2.758], [6.315, 10.25, 3.666], [10.079, 8.195, 3.743], [7.486, 2.278, 3.951], [8.56, 10.507, 5.723], [4.256, 6.209, 3.598], [8.16, 2.133, 7.661], [6.032, 0.903, 8.63], [9.146, 4.351, 8.211], [3.925, 5.366, 6.177], [2.122, 7.233, 4.028], [9.036, 3.372, 0.393], [7.003, 7.344, 3.136], [8.854, 9.983, 8.857], [9.766, 3.198, 2.835], [1.378, 2.85, 0.628], [1.638, 0.228, 0.061], [3.717, 10.451, 6.578], [10.563, 9.02, 0.216], [6.861, 5.81, 7.473], [2.85, 7.766, 6.703], [2.965, 5.741, 1.341], [8.868, 0.297, 3.181], [4.964, 2.905, 0.061], [9.092, 7.115, 8.564], [4.409, 7.161, 9.215], [6.443, 5.148, 4.94], [0.801, 5.045, 10.061], [3.879, 0.841, 1.436], [9.534, 3.873, 5.407], [0.803, 5.126, 2.809], [6.996, 7.514, 10.029]]}}, "run_times": ["melt and quench on the learned potential PET-MAD-S 1.6 (with VASP's single points, to correct its pressure), 6 runs (98 to 103 atoms): 3,430 to 7,391 s each on 4 vCPUs (AMD EPYC, Intel Xeon).", "r²SCAN+rVV10 relaxation in VASP, 6 runs (98 to 103 atoms): 255 to 1,037 s each on 16 vCPUs (AMD EPYC, Intel Xeon).", "r²SCAN response to a field in VASP, 4 runs (98 to 103 atoms): 692 to 3,019 s each on 16 vCPUs (AMD EPYC, Intel Xeon).", "r²SCAN+rVV10 force constants in VASP, 4 runs (98 to 103 atoms): 470 to 825 s each on 16 vCPUs (AMD EPYC, Intel Xeon).", "r²SCAN+rVV10 elastic constants in VASP, 6 runs (98 to 103 atoms): 721 to 1,554 s each on 16 vCPUs (AMD EPYC, Intel Xeon).", "HSE06 levels in VASP, 4 runs (98 to 103 atoms): 215 to 262 s each on 16 vCPUs (AMD EPYC).", "r²SCAN optical spectrum in VASP, 4 runs (98 to 103 atoms): 708 to 855 s each on 16 vCPUs (AMD EPYC)."]}